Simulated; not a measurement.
{"formula": "CdFe2I2Br6", "space_group": "P-3", "property": "effective masses", "method": {"name": "r²SCAN+U+rVV10 without spin–orbit coupling or phonons, as the bare bands' conductivity masses, averaged over each edge's carriers at 300 K", "program": "The DFT code and BoltzTraP2 26.3.1"}, "notes": ["A carrier's mass is the harmonic mean over directions.", "The distance to the next band is the least at one k-point, among the states within 0.1 eV of the edge.", "Spin–orbit coupling on its heavy atoms can change the masses markedly.", "The moments are held in their order, which a real crystal may have lost at 300 K. Another order, even of nearly the same energy, can halve or double a heavy mass.", "These masses can depend strongly on the U, and with the same U two codes differed by a quarter in one of our tests. Real carriers in such a crystal may hop as small polarons, which are left out.", "Coordinates of k are in the reciprocal axes of the conventional cell.", "The remaining notes are on the crystal's structure and ground state.", "In our tests on five chlorides and bromides, the gap in r²SCAN with a U was up to 1.5 eV too narrow.", "r²SCAN+U+rVV10 can choose the wrong magnetic order, or give one to a crystal that really has none."], "caution": "Some of these results are doubtful; see the notes after them.", "structure": {"cell": {"a": 6.735, "c": 9.867}, "sites": [["Cd", "1a", 0, 0, 0], ["Fe", "2d", "1/3", "2/3", 0.2372], ["I", "2d", "1/3", "2/3", 0.4885], ["Br", "6g", -0.0093, 0.3311, 0.1636]], "relaxed_in": "r²SCAN+U+rVV10 (U = 2.5 eV on Fe)", "starting_structure": "a calculated one from the Alexandria database"}, "values": {"electron_mass_mₑ": 25, "electron_masses_by_direction_mₑ": {"in the ab plane": 22, "along c": 35}, "electron_density_of_states_mass_mₑ": 20, "effective_density_of_conduction_states_at_300_K_per_cm3": 2.3e+21, "conduction_bottom_at": "near k = (0.36, −0.2, 0.07)", "distance_to_the_next_conduction_band_of_its_spin_eV": 0.0, "hole_mass_mₑ": 4.1, "hole_masses_by_direction_mₑ": {"in the ab plane": 2.9, "along c": 43}, "hole_density_of_states_mass_mₑ": 6.0, "effective_density_of_valence_states_at_300_K_per_cm3": 3.7e+20, "valence_top_at": "near k = (0.67, −0.33, 0.17)", "distance_to_the_next_valence_band_of_its_spin_eV": 0.36}, "ground_state": {"method": "r²SCAN+U+rVV10", "program": "dft", "energy_above_hull_meV_per_atom": 150, "magnetic_order": "antiferromagnetic"}, "notes_on_the_results": {"notes": ["HSE06 puts the conduction bottom at H, so the electrons' masses may differ from these."], "on_the_method": {"known_error": "We have no test on magnets or on bands as narrow as its electrons' and holes', whose masses depend strongly on the functional and the U, and whose real carriers often hop as small polarons."}}, "run_times": {"this_property": ["r²SCAN+U+rVV10 single point with band energies, 5 runs (11 atoms, 150 k-points, spin-polarised): from 11 s (bands at 2 k-points) to 3.3 min (bands at 320 k-points) on 16 vCPUs, summing to 5.7 min.", "BoltzTraP2, band interpolation and Boltzmann transport (11 atoms, 14 bands, 167 irreducible k-points): 6 s on 4 vCPUs (AMD EPYC).", "Together these used 92 vCPU-minutes."]}}